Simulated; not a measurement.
{"title": "Ligand exchange on a hydrogen-ended face, on Si(111), with one H on each top Si atom: Zr(NMe₂)₄ binds at Si–H and loses NMe₂ as HNMe₂", "sort": "ligand exchange on a hydrogen-ended face", "process": "Steps of this sort occur in a precursor's half-cycle of atomic layer deposition. These molecules and this surface are one of many combinations that were calculated for comparison, and need not be a working process.", "equation": "Si–H* + Zr(NMe₂)₄ → Si–Zr(NMe₂)₃* + HNMe₂", "notation": "A star marks what is bound to the surface. NMe₂ is dimethylamido.", "surface": "Si(111), with one H on each top Si atom", "molecules": ["Zr(NMe₂)₄, tetrakis(dimethylamido)zirconium (TDMAZ)", "HNMe₂, dimethylamine"], "series": [{"series": "on several surfaces: Zr(NMe₂)₄ binds at X–H and loses NMe₂ as HNMe₂", "what_changes": "the surface", "here": "Si(111), with one H on each top Si atom"}, {"series": "on Si(111), with one H on each top Si atom: M(NMe₂)₄ binds at Si–H and loses NMe₂ as HNMe₂", "what_changes": "the central atom M", "here": "Zr"}, {"series": "on Si(111), with one H on each top Si atom: ZrL₄ binds at Si–H and loses L as HL", "what_changes": "the ligand L", "here": "NMe₂"}, {"series": "on Si(111), with one H on each top Si atom: a precursor of Zr binds at Si–H and loses NMe₂ as HNMe₂", "what_changes": "the rest of the precursor", "here": "Zr(NMe₂)₄"}], "method": {"slab": "The slab was cut from the bulk crystal, with 3 bilayers and an H-capped back. The lowest bilayer and its H are held. The cell has r²SCAN+rVV10's own lattice constants. For this record DFT relaxed all but the 27 held atoms of the slab's 72 (Si₅₄H₁₈), in a periodic cell of 11.53 by 11.53 Å at 120° (1.15 nm²) that is 30 Å high. Any DFT that went into making the slab beforehand, as for its lattice constants, was done in our DFT code, another plane-wave PAW code.", "dft": "Plane-wave PAW DFT in VASP 6.6.1, with a cutoff of 500 eV, a 2×2 mesh of k-points shifted from Γ by 0.5 and 0.5 of a step, Gaussian smearing of 0.01 eV and a dipole correction. Each gas is one molecule in a box, at the same cutoff. The PAW datasets are VASP's C_GW_new, H_GW, N_GW_new, Si and Zr_sv_GW, whose projectors are applied in real space on slabs. Structures were converged on r²SCAN+rVV10's own forces, to 0.03 eV/Å unless a doubt says otherwise, by our optimiser, in which a learned potential only chooses the next point. Each energy is then a single point from a fresh start, with its total moment held at a whole number. Where a closed shell on a slab had orbitals that polarise easily, or a narrow gap, a start with opposed moments was tried too, and a triplet if that won, if the gap was narrow or, in r²SCAN+rVV10, if one atom had filled and empty levels close together. A molecule with a small gap was tried at other total moments. Other methods began from r²SCAN+rVV10's moments, and on a slab kept an open shell's total. The lowest state is given, and that search can miss a lower one. The values in HSE06-D3(BJ), rev-vdW-DF2 and RPBE are such single points on r²SCAN+rVV10's structures, and not those methods' own minima or saddles. RPBE has no dispersion term, so can put a state that dispersion binds, as it does a large adsorbed molecule, far too high. Short launches in RPBE start each run, seed its spins, and print the charges of r²SCAN+rVV10's orbitals, which they then hold still. Their energies and forces, of which VASP can warn, aren't used.", "search": "Paths were searched with the potential PET-MAD (PET-MAD-S 1.6, learned from r²SCAN without spin), with D3(BJ) added. From 2 choices of reacting atoms it relaxed 224 poses with the bonds half made, tried to climb from 32 of them to saddles, and drove the bonds from 20 other starts, and found 33 paths, repeats included. A second learned potential made 170 further searches for saddles and relaxed 200 poses of the adsorbed gas. 5 of the lowest paths were then tried in DFT. The record gives one that runs downhill from the gas if there is one, and otherwise the lowest, preferring those without side reactions. Each saddle has a negative curvature in DFT, and was followed down on both sides. A lower path, or another reaction altogether, may exist. Any barrier between the gas and the path's start wasn't searched for in DFT.", "clusters": "A value “on a cluster” is the slab's in HSE06-D3(BJ), plus the named method's less HSE06-D3(BJ)'s on C8H34N4Si4Zr, which is cut from each structure around the reacting atoms, with H on its 9 cut bonds. A gas is its own cluster. Those runs are PySCF's, all-electron and scalar-relativistic (X2C), with density fitting and no counterpoise correction. The functionals are in x2c-TZVPPall with added diffuse functions, and the VV10 and rVV10 terms are evaluated on densities that were converged without them. Whatever the cluster leaves out, such as most of a molecule's binding by dispersion, stays the hybrid's. As a test of the cut, the change from r²SCAN+rVV10 to HSE06-D3(BJ) in the barrier differs by 0.02 eV between cluster and slab, or 3% of that value. In six other cases, ωB97M-V's values on a cluster lay a mean 0.07 eV (6%) from its values on the whole slab in our DFT code, mostly binding more, and 0.19 eV (25%) for one adsorption.", "zero_point_terms": "They are harmonic, from the vibrations of 18 atoms at and around the reacting bonds, with all the others held. Each is for r²SCAN+rVV10's own states, and needn't suit a method whose value is between others. None is given for a value whose free molecule isn't wholly among those atoms. DFT's are from central differences of 0.03 Å, which soften the turning of an X–H, so that a free H₂'s or HF's reads up to about 200i cm⁻¹. "}, "known_errors": ["This sort of step hasn't been checked against measurements. Where 17 of our saddles' energies from the gas were set against experiments, mostly for small molecules on silicon and metals, r²SCAN+rVV10 was off by 0.38 eV on average (70% of their mean size), and too low in 16. On the same structures the error was 0.30 eV (55%) in rev-vdW-DF2, 0.28 eV (51%) in RPBE. These checks, and any counts of repeated searches, are from calculations in our DFT code, another code. On our DFT code's structures for 81 cases, VASP's barriers and energies differed from that code's by a mean 0.016 eV in r²SCAN+rVV10 (1.4% of their mean size), by 0.009 eV or less in HSE06-D3(BJ) and RPBE (under 1%), and by 0.031 eV in rev-vdW-DF2 (3%). In the 38 quickest of 64 cases that were repeated whole, r²SCAN+rVV10's values differed by a median 0.013 eV (1%). But three of those searches ended with another path or site, and had values up to fourfold, or 1.5 eV, apart.", "In 97 random steps of this kind, searched with one potential, a second search with twice the tries found a path more than 0.1 eV lower, or one with no barrier, in 16, where barriers averaged 0.9 eV. Three slower ones hadn't ended, and neither search can find a mechanism that wasn't among its routes.", "In our DFT code, a finer k-mesh moved barriers and reaction energies by under 0.01 eV on average (under 1%), and by 0.17 eV at most.", "Energies are electronic ones, extrapolated to no smearing, with no zero-point, thermal or entropy terms and no spin–orbit coupling. They hold for this slab and coverage, and the slab's size wasn't varied for this case."], "doubts": ["Some of these results are doubtful; see the notes after them."], "reacting_bonds": {"site_and_mechanism": "at a SiH bonded to three Si, with that group's own hydrogen", "bonds_to_form": ["H67–N75", "Zr73–Si49"], "bonds_to_break": ["Si49–H67"], "bonds_free_to_break_or_stay": ["Zr73–N75"]}, "outcome": "One saddle was found on the path.", "values": [{"quantity": "barrier", "definition": "The energy of the saddle less that of the path's start.", "eV": {"r²SCAN+rVV10": 0.54, "HSE06-D3(BJ)": 0.56, "rev-vdW-DF2": 0.51, "RPBE": 0.7, "ωB97M-V on a cluster": 0.8}, "agreement": "The slab's 3 methods with dispersion span 0.05 eV, or 9% of r²SCAN+rVV10's value.", "zero_point_term_to_add_eV": {"r²SCAN+rVV10": -0.04}}, {"quantity": "saddle's energy from the gas", "definition": "The energy of the saddle less that of the reactants apart. It's negative where the saddle lies below the gas's level.", "eV": {"r²SCAN+rVV10": -0.08, "HSE06-D3(BJ)": -0.23, "rev-vdW-DF2": -0.13, "RPBE": 1.23, "ωB97M-V on a cluster": 0.06}, "agreement": "The slab's 3 methods with dispersion agree on the sign, and span 0.15 eV. RPBE, without dispersion, has the opposite sign to r²SCAN+rVV10. ωB97M-V on a cluster has the opposite sign to r²SCAN+rVV10."}, {"quantity": "reverse barrier", "definition": "The energy of the saddle less that of the path's end.", "eV": {"r²SCAN+rVV10": 0.49, "HSE06-D3(BJ)": 0.59, "rev-vdW-DF2": 0.43, "RPBE": 0.06, "ωB97M-V on a cluster": 0.74}, "agreement": "The slab's 3 methods with dispersion span 0.16 eV, or 33% of r²SCAN+rVV10's value.", "zero_point_term_to_add_eV": {"r²SCAN+rVV10": -0.22}}, {"quantity": "largest rise", "definition": "Each method's own largest rise from one state to a later one, between the reactants and the products, among the states that it calculated. In r²SCAN+rVV10 it's from the path's start to the saddle.", "eV": {"r²SCAN+rVV10": 0.54, "HSE06-D3(BJ)": 0.56, "rev-vdW-DF2": 0.51, "RPBE": 1.23, "ωB97M-V on a cluster": 0.8}, "agreement": "The slab's 3 methods with dispersion span 0.05 eV, or 9% of r²SCAN+rVV10's value.", "zero_point_term_to_add_eV": {"r²SCAN+rVV10": -0.04}}, {"quantity": "adsorption energy", "definition": "The energy of the path's start less that of the reactants apart. It's negative where the gas binds, before it reacts. Only places near the reacting sites were searched.", "eV": {"r²SCAN+rVV10": -0.62, "HSE06-D3(BJ)": -0.79, "rev-vdW-DF2": -0.65, "RPBE": 0.53, "ωB97M-V on a cluster": -0.74}, "agreement": "The slab's 3 methods with dispersion agree on the sign, and span 0.17 eV, or 27% of r²SCAN+rVV10's value. RPBE, without dispersion, has the opposite sign to r²SCAN+rVV10."}, {"quantity": "reaction energy", "definition": "The energy of the products apart less that of the reactants apart. It's negative where the step releases energy. The surface after was relaxed from this path's end, and may not be in its lowest form.", "eV": {"r²SCAN+rVV10": -0.23, "HSE06-D3(BJ)": -0.52, "rev-vdW-DF2": -0.27, "RPBE": 0.68, "ωB97M-V on a cluster": -0.36}, "agreement": "The slab's 3 methods with dispersion agree on the sign, and span 0.29 eV, or 126% of r²SCAN+rVV10's value. RPBE, without dispersion, has the opposite sign to r²SCAN+rVV10."}, {"quantity": "reaction energy before anything leaves", "definition": "The energy of the path's end less that of the reactants apart.", "eV": {"r²SCAN+rVV10": -0.57, "HSE06-D3(BJ)": -0.83, "rev-vdW-DF2": -0.57, "RPBE": 1.17, "ωB97M-V on a cluster": -0.68}, "agreement": "The slab's 3 methods with dispersion agree on the sign, and span 0.26 eV, or 46% of r²SCAN+rVV10's value. RPBE, without dispersion, has the opposite sign to r²SCAN+rVV10."}, {"quantity": "desorption energy of what leaves", "definition": "The energy of the products apart less that of the path's end. It includes the surface's relaxation afterwards, and no barrier to it was searched for.", "eV": {"r²SCAN+rVV10": 0.34, "HSE06-D3(BJ)": 0.31, "rev-vdW-DF2": 0.3, "RPBE": -0.49, "ωB97M-V on a cluster": 0.32}, "agreement": "The slab's 3 methods with dispersion agree on the sign, and span 0.04 eV, or 12% of r²SCAN+rVV10's value. RPBE, without dispersion, has the opposite sign to r²SCAN+rVV10.", "zero_point_term_to_add_eV": {"r²SCAN+rVV10": -0.08}}], "rate_constants": {"about": "log₁₀ of rates in s⁻¹ over one saddle at one site, by harmonic transition-state theory. Each takes its method's energies, and r²SCAN+rVV10's quantum vibrations of the atoms that the zero-point terms cover, with those under 50 cm⁻¹ raised to that. The spread is that of the methods with dispersion. It isn't the whole error, since tunnelling, other paths, anharmonic motion and the other atoms' entropy are left out. None is given where a barrier is too low for the theory, or from a molecule that the method binds by under 3kT. They haven't been checked against measurements, and aren't rates of growth or etching.", "tables": [{"of": "From the path's start over the saddle. The molecule can desorb instead, so this doesn't rank gases by how readily they react.", "rates": [{"celsius": 100, "log10_per_second": {"r²SCAN+rVV10": 5.9, "HSE06-D3(BJ)": 5.8, "rev-vdW-DF2": 6.4, "RPBE": null, "ωB97M-V on a cluster": 2.5}, "spread_in_decades": 3.9}, {"celsius": 200, "log10_per_second": {"r²SCAN+rVV10": 7.4, "HSE06-D3(BJ)": 7.3, "rev-vdW-DF2": 7.8, "RPBE": null, "ωB97M-V on a cluster": 4.7}, "spread_in_decades": 3.1}, {"celsius": 300, "log10_per_second": {"r²SCAN+rVV10": 8.4, "HSE06-D3(BJ)": 8.3, "rev-vdW-DF2": 8.7, "RPBE": null, "ωB97M-V on a cluster": 6.1}, "spread_in_decades": 2.6}, {"celsius": 400, "log10_per_second": {"r²SCAN+rVV10": 9.1, "HSE06-D3(BJ)": 9.0, "rev-vdW-DF2": 9.3, "RPBE": null, "ωB97M-V on a cluster": 7.2}, "spread_in_decades": 2.1}]}, {"of": "Backwards from the path's end over the saddle. The molecule can desorb instead, so this doesn't rank gases by how readily they react.", "rates": [{"celsius": 100, "log10_per_second": {"r²SCAN+rVV10": 9.3, "HSE06-D3(BJ)": 7.9, "rev-vdW-DF2": 10.1, "RPBE": null, "ωB97M-V on a cluster": 5.9}, "spread_in_decades": 4.2}, {"celsius": 200, "log10_per_second": {"r²SCAN+rVV10": 10.2, "HSE06-D3(BJ)": 9.1, "rev-vdW-DF2": 10.8, "RPBE": null, "ωB97M-V on a cluster": 7.5}, "spread_in_decades": 3.3}, {"celsius": 300, "log10_per_second": {"r²SCAN+rVV10": 10.8, "HSE06-D3(BJ)": 9.9, "rev-vdW-DF2": 11.3, "RPBE": null, "ωB97M-V on a cluster": 8.6}, "spread_in_decades": 2.7}, {"celsius": 400, "log10_per_second": {"r²SCAN+rVV10": 11.2, "HSE06-D3(BJ)": 10.4, "rev-vdW-DF2": 11.6, "RPBE": null, "ωB97M-V on a cluster": 9.3}, "spread_in_decades": 2.3}]}]}, "notes": ["Where two minima follow each other on the path, the saddle between them wasn't located. They can differ in conformation or in bonding.", "A separate search over sites and conformers found no product of this equation alone that lies more than 0.05 eV below this path's.", "HSE06-D3(BJ)'s exact exchange is on VASP's coarser grid (PRECFOCK = Fast). "], "states": {"about": "All of these are r²SCAN+rVV10's, unless a key names another method. An atom's number is its place in the cell, and a bonded neighbour is any atom within about 1.3 times the sum of the covalent radii, which at a saddle can be a mere contact. Energies count from the surface before the step, with any arriving gas far away. An imaginary wavenumber is from DFT's curvature along a direction that the optimiser's model gave, so its size is roughly a lower limit. Stiff vibrations are the harmonic ones above 1300 cm⁻¹, of the atoms around the reacting bonds alone. A slab's gap and edges are those of the whole thin slab at its k-points, surface states and underside included, so they aren't the material's own. Those points omit Γ, so they can overstate even the slab's gap, and serve only to compare states. Where a molecule has no bound empty level, its LUMO is a state of its box. The dipole is the whole cell's, and is positive where its positive end is on top. Bader's charges are left out where their basins were doubtful, and on a slab with covalent bonds between like atoms, where their signs can mislead. Hirshfeld's are on another scale, and are usually several times smaller. ", "in_order": [{"state": "the surface before the step", "is": "a minimum", "lengths_Å": {"Si49–H67": 1.5}, "stiff_vibrations_per_cm": [2141], "bonded_neighbours_Å": {"Si49": "H67 1.50, Si40 2.35, Si37 2.35, Si39 2.35", "H67": "Si49 1.50"}, "hirshfeld_charges_e": {"Si49": 0.06, "H67": -0.07}, "gap_eV": {"r²SCAN+rVV10": 1.43, "HSE06-D3(BJ)": 1.85}, "band_edges_from_the_vacuum_eV": {"r²SCAN+rVV10": {"highest_filled": -5.05, "lowest_empty": -3.62}, "HSE06-D3(BJ)": {"highest_filled": -5.28, "lowest_empty": -3.43}}, "dipole_e_Å": 0.0}, {"state": "the arriving gas", "is": "a molecule of ZrC₈H₂₄N₄", "lengths_Å": {"Zr73–N75": 2.06}, "bonded_neighbours_Å": {"Zr73": "N93 2.06, N75 2.06, N102 2.06, N84 2.06", "N75": "C76 1.44, C74 1.45, Zr73 2.06"}, "hirshfeld_charges_e": {"N75": -0.27}, "homo_lumo_gap_eV": {"r²SCAN+rVV10": 4.11, "HSE06-D3(BJ)": 4.74}}, {"state": "the path's start", "is": "a minimum", "energy_eV": -0.62, "lengths_Å": {"H67–N75": 2.59, "Zr73–Si49": 5.13, "Si49–H67": 1.49, "Zr73–N75": 2.06}, "bonded_neighbours_Å": {"Si49": "H67 1.49, Si37 2.34, Si39 2.34, Si40 2.35", "H67": "Si49 1.49", "Zr73": "N93 2.05, N75 2.06, N84 2.07, N102 2.07", "N75": "C74 1.44, C76 1.45, Zr73 2.06"}, "hirshfeld_charges_e": {"Si49": 0.07, "H67": -0.06, "N75": -0.26}, "gap_eV": {"r²SCAN+rVV10": 1.12, "HSE06-D3(BJ)": 1.85}, "dipole_e_Å": 0.11}, {"state": "the saddle", "is": "a saddle", "energy_eV": -0.08, "lengths_Å": {"H67–N75": 1.33, "Zr73–Si49": 4.71, "Si49–H67": 1.81, "Zr73–N75": 2.18}, "angles_deg": {"Si49–H67–N75": 169, "Zr73–N75–H67": 118, "H67–Si49–Zr73": 18, "N75–Zr73–Si49": 33}, "imaginary_wavenumber_per_cm": 914, "bonded_neighbours_Å": {"Si49": "H67 1.81, Si37 2.35, Si39 2.35, Si40 2.36", "H67": "N75 1.33, Si49 1.81", "Zr73": "N93 2.03, N84 2.04, N102 2.06, N75 2.18, C94 2.84", "N75": "H67 1.33, C74 1.46, C76 1.47, Zr73 2.18"}, "hirshfeld_charges_e": {"Si49": -0.04, "H67": 0.0, "N75": -0.18}, "gap_eV": {"r²SCAN+rVV10": 1.42, "HSE06-D3(BJ)": 1.84}, "dipole_e_Å": 0.93}, {"state": "intermediate 1", "is": "a minimum", "energy_eV": -0.15, "lengths_Å": {"H67–N75": 1.1, "Zr73–Si49": 4.82, "Si49–H67": 2.14, "Zr73–N75": 2.25}}, {"state": "the path's end", "is": "a minimum", "energy_eV": -0.57, "lengths_Å": {"H67–N75": 1.02, "Zr73–Si49": 3.34, "Si49–H67": 2.84, "Zr73–N75": 2.35}, "bonded_neighbours_Å": {"Si49": "Si37 2.37, Si40 2.38, Si39 2.40, Zr73 3.34", "H67": "N75 1.02", "Zr73": "N84 2.03, N93 2.03, N102 2.08, N75 2.35, Si49 3.34", "N75": "H67 1.02, C74 1.47, C76 1.48, Zr73 2.35"}, "hirshfeld_charges_e": {"Si49": -0.12, "H67": 0.08, "N75": -0.14}, "gap_eV": {"r²SCAN+rVV10": 1.41, "HSE06-D3(BJ)": 1.83}, "dipole_e_Å": 0.84}, {"state": "the surface after the step", "is": "a minimum", "lengths_Å": {"Zr73–Si49": 2.84}, "bonded_neighbours_Å": {"Si49": "Si40 2.36, Si39 2.36, Si37 2.36, Zr73 2.84", "Zr73": "N84 2.03, N93 2.03, N102 2.03, C92 2.83, C85 2.84, C101 2.85, Si49 2.84"}, "hirshfeld_charges_e": {"Si49": -0.14}, "gap_eV": {"r²SCAN+rVV10": 1.42, "HSE06-D3(BJ)": 1.84}, "band_edges_from_the_vacuum_eV": {"r²SCAN+rVV10": {"highest_filled": -3.97, "lowest_empty": -2.55}, "HSE06-D3(BJ)": {"highest_filled": -4.25, "lowest_empty": -2.41}}, "dipole_e_Å": 0.69}, {"state": "the leaving gas", "is": "a molecule of C₂H₇N", "lengths_Å": {"H67–N75": 1.01}, "bonded_neighbours_Å": {"H67": "N75 1.01", "N75": "H67 1.01, C76 1.45, C74 1.45"}, "hirshfeld_charges_e": {"H67": 0.1, "N75": -0.17}, "homo_lumo_gap_eV": {"r²SCAN+rVV10": 5.12, "HSE06-D3(BJ)": 5.59}}]}, "structures": {"about": "Positions in Å of the reacting groups and the atoms that hold them, with the vacuum along +z. The slab is periodic in its plane, so two bonded atoms may be printed a cell apart. The minima and saddles are r²SCAN+rVV10's.", "the path's start": "Si37 5.77 5.55 13.74; Si39 7.69 2.21 13.75; Si40 9.60 5.55 13.79; Si49 7.67 4.42 14.53; H67 7.58 4.40 16.02; Zr73 5.72 5.39 19.17; C74 8.62 6.05 18.03; N75 7.65 5.10 18.51; C76 8.23 3.81 18.83; H77 9.41 6.24 18.77; H78 9.13 5.68 17.12; H79 8.14 7.00 17.78; H80 7.48 3.14 19.27; H81 9.06 3.90 19.55; H82 8.63 3.31 17.93; C83 5.80 8.42 19.22; N84 5.10 7.29 18.65; C85 3.88 7.68 17.99; H86 5.16 8.98 19.93; H87 6.69 8.09 19.77; H88 6.13 9.13 18.45; H89 3.40 6.82 17.51; H90 4.07 8.43 17.19; H91 3.15 8.14 18.68; C92 4.50 2.60 18.14; N93 4.36 3.94 18.66; C94 2.99 4.28 18.97; H95 5.55 2.39 17.91; H96 3.93 2.46 17.21; H97 4.15 1.84 18.85; H98 2.92 5.28 19.42; H99 2.35 4.28 18.07; H100 2.55 3.57 19.69; C101 7.11 5.86 21.90; N102 5.94 5.33 21.23; C103 4.98 4.82 22.18; H104 7.85 6.21 21.17; H105 6.86 6.72 22.55; H106 7.60 5.10 22.53; H107 4.10 4.41 21.67; H108 5.40 4.01 22.80; H109 4.62 5.60 22.87", "the saddle": "Si37 5.82 5.52 13.72; Si39 7.69 2.27 13.78; Si40 9.55 5.52 13.80; Si49 7.66 4.44 14.70; H67 7.36 4.54 16.48; Zr73 5.57 5.18 18.84; C74 8.66 5.18 18.02; N75 7.36 4.53 17.81; C76 7.44 3.09 18.09; H77 8.96 5.11 19.07; H78 9.43 4.70 17.40; H79 8.60 6.23 17.72; H80 6.43 2.66 18.18; H81 7.98 2.90 19.02; H82 7.93 2.57 17.26; C83 6.33 8.14 18.77; N84 5.25 7.18 18.58; C85 4.00 7.85 18.28; H86 6.14 8.80 19.63; H87 7.28 7.63 18.94; H88 6.46 8.77 17.88; H89 3.21 7.12 18.07; H90 4.09 8.49 17.38; H91 3.67 8.49 19.11; C92 3.45 2.82 18.05; N93 3.89 4.04 18.68; C94 2.85 4.67 19.47; H95 4.24 2.40 17.42; H96 2.58 3.00 17.40; H97 3.16 2.06 18.79; H98 3.23 5.58 19.98; H99 1.99 4.97 18.86; H100 2.48 4.00 20.27; C101 7.02 5.79 21.53; N102 6.15 4.90 20.80; C103 5.64 3.85 21.65; H104 7.42 6.58 20.88; H105 6.49 6.29 22.36; H106 7.87 5.25 21.97; H107 4.98 3.18 21.09; H108 6.46 3.24 22.08; H109 5.07 4.25 22.50", "the path's end": "Si37 5.82 5.52 13.78; Si39 7.67 2.33 13.87; Si40 9.52 5.50 13.80; Si49 7.65 4.51 14.90; H67 9.79 5.10 16.66; Zr73 7.38 5.38 18.11; C74 10.66 5.83 18.35; N75 9.66 4.99 17.67; C76 9.85 3.57 17.97; H77 10.51 5.74 19.43; H78 11.68 5.51 18.09; H79 10.53 6.87 18.06; H80 9.09 2.97 17.47; H81 9.78 3.42 19.05; H82 10.83 3.21 17.63; C83 7.50 8.37 18.01; N84 6.61 7.25 18.16; C85 5.27 7.66 18.53; H86 7.52 9.00 18.92; H87 8.53 8.03 17.82; H88 7.22 9.01 17.16; H89 4.59 6.81 18.53; H90 4.87 8.40 17.82; H91 5.25 8.12 19.53; C92 5.80 2.71 17.70; N93 5.92 3.98 18.36; C94 4.95 4.12 19.44; H95 6.56 2.61 16.93; H96 4.82 2.59 17.21; H97 5.92 1.87 18.41; H98 5.11 5.05 19.99; H99 3.92 4.13 19.05; H100 5.03 3.29 20.15; C101 8.16 6.46 20.98; N102 7.91 5.32 20.13; C103 8.00 4.09 20.89; H104 8.11 7.39 20.42; H105 7.42 6.52 21.80; H106 9.15 6.41 21.46; H107 7.73 3.23 20.27; H108 9.01 3.92 21.30; H109 7.31 4.11 21.75"}, "notes_on_the_results": {"doubts": ["Another proposed path, which might be lower, came to nothing in DFT. The path has a hump, at which no saddle was found."]}, "run_times": ["search for the step's paths with the learned potential PET-MAD and D3(BJ) (109 atoms): 7,680 s on 16 vCPUs (AMD EPYC).", "first guesses at the step's saddles with the learned potential PET-MAD and D3(BJ) (109 atoms): 630 s on 16 vCPUs (AMD EPYC).", "searches for saddles and their ends with a learned potential, and not DFT, 3 runs (109 atoms): 10 to 219 s each on one shared H100.", "relaxations with a learned potential, and not DFT, 2 runs (99 to 109 atoms): 24 to 40 s each on one shared H100.", "checks of the proposed structures with the learned potential PET-MAD and D3(BJ), 2 runs (109 atoms): 52 to 566 s each on 8 vCPUs (AMD EPYC, Intel Xeon).", "search for the lowest product with the learned potential PET-MAD and D3(BJ) (109 atoms): 453 s on 16 vCPUs (AMD EPYC).", "single points of a molecule or a capped cluster in HSE06-D3(BJ), ωB97M-V, r²SCAN+rVV10, in a triple-zeta basis, in PySCF, 2 runs (10 to 14 atoms): 30 to 47 s each on 8 vCPUs (AMD EPYC, Intel Xeon).", "single points of a molecule or a capped cluster in HSE06-D3(BJ), ωB97M-V, r²SCAN+rVV10, in a triple-zeta basis, in PySCF, 2 runs (37 to 41 atoms): 373 to 472 s each on 16 vCPUs (AMD EPYC).", "single points of a molecule or a capped cluster in HSE06-D3(BJ), ωB97M-V, r²SCAN+rVV10, in a triple-zeta basis, in PySCF, in which at least one calculation stopped for want of memory, 3 runs (51 atoms): 308 to 507 s each on 16 vCPUs (AMD EPYC, Intel Xeon).", "single points of a molecule or a capped cluster in HSE06-D3(BJ), ωB97M-V, r²SCAN+rVV10, in a triple-zeta basis, in PySCF, 3 runs (51 atoms): 470 to 565 s each on 32 vCPUs (AMD EPYC)."]}